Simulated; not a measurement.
{"formula": "KCaNb2O6F", "space_group": "Imma", "property": "Bader charges", "method": {"name": "r²SCAN, with Bader's analysis of the density", "program": "our DFT code", "known_error": "In our tests on over 100 crystals, our DFT code's and VASP's mean charges of an element differed by 0.01 e in the median, and by about 0.3 e at most, in perchlorates, where our DFT code's match a calculation with all the electrons."}, "notes": ["Sites are numbered by element in the order of the structure's list, and are given only where an element's atoms differ by 0.05 e or more.", "A Bader charge is not an oxidation state: in a salt it's usually smaller, and in an alloy it also counts how the atoms share the space.", "Our own script averages the atoms' charges, and gives any maximum of the density on a bond between two like atoms of a non-metal or metalloid to those atoms.", "The remaining notes are on the crystal's structure and ground state.", "In a wide-gap oxide of Ti, V, Nb, Ta, Mo or W, the gap in r²SCAN is typically 0 to 15% below the measured edge of absorption, by our tests."], "values": {"mean_charges_e": {"K": 0.86, "Ca": 1.67, "Nb": 2.92, "O": -1.26, "F": -0.83}, "charges_of_unlike_sites_e": {"O1": -1.22, "O2": -1.28, "O3": -1.26}, "mean_basin_volumes_Å3": {"K": 16.7, "Ca": 12.3, "Nb": 8.9, "O": 14.2, "F": 14.9}}, "structure": {"cell": {"a": 7.372, "b": 7.522, "c": 10.606}, "sites": [["K", "4c", 0.25, 0.25, 0.25], ["Ca", "4a", 0, 0, 0], ["Nb", "4b", 0, 0, 0.5], ["Nb", "4d", 0.25, 0.25, 0.75], ["O", "4e", 0, 0.25, 0.4412], ["O", "4e", 0, 0.25, 0.8173], ["O", "16j", 0.195, 0.0634, 0.6225], ["F", "4e", 0, 0.25, 0.0979]], "relaxed_in": "r²SCAN", "starting_structure": "a calculated one from the Materials Project"}, "ground_state": {"method": "r²SCAN", "program": "our DFT code", "energy_above_hull_meV_per_atom": 13, "magnetic_order": "none"}, "run_times": {"this_property": ["Our DFT code, r²SCAN single point with Bader charges (22 atoms, 5×5×5 k-mesh): 40 s on 4 vCPUs (Intel Xeon)."]}}